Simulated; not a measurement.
{"formula": "Na4GaRh3S8", "space_group": "R-3m", "property": "Bader charges", "method": {"name": "r²SCAN, with Bader's analysis of the density", "program": "our DFT code", "known_error": "In our tests on over 100 crystals, our DFT code's and VASP's mean charges of an element differed by 0.01 e in the median, and by about 0.3 e at most, in perchlorates, where our DFT code's match a calculation with all the electrons."}, "notes": ["Sites are numbered by element in the order of the structure's list, and are given only where an element's atoms differ by 0.05 e or more.", "A Bader charge is not an oxidation state: in a salt it's usually smaller, and in an alloy it also counts how the atoms share the space.", "Our own script averages the atoms' charges, and gives any maximum of the density on a bond between two like atoms of a non-metal or metalloid to those atoms.", "The remaining notes are on the crystal's structure and ground state.", "The gap in r²SCAN is typically 20 to 30% too narrow, by our tests."], "structure": {"cell": {"a": 7.207, "c": 19.038}, "sites": [["Na", "3a", 0, 0, 0], ["Na", "9e", 0.5, 0, 0], ["Ga", "3b", 0, 0, 0.5], ["Rh", "9d", 0.5, 0, 0.5], ["S", "6c", 0, 0, 0.2295], ["S", "18h", 0.1632, 0.8368, 0.1012]], "relaxed_in": "r²SCAN", "starting_structure": "a calculated one from the Alexandria database"}, "values": {"mean_charges_e": {"Na": 0.86, "Ga": 1.33, "Rh": 0.64, "S": -0.83}, "charges_of_unlike_sites_e": {"S1": -0.72, "S2": -0.87}, "mean_basin_volumes_Å3": {"Na": 9.0, "Ga": 10.5, "Rh": 14.3, "S": 24.5}}, "ground_state": {"method": "r²SCAN", "program": "our DFT code", "energy_above_hull_meV_per_atom": 23, "magnetic_order": "none"}, "run_times": {"this_property": ["Our DFT code, r²SCAN single point with Bader charges (16 atoms, 5×5×5 k-mesh): 27 s on 4 vCPUs (Intel Xeon)."]}}